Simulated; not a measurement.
{"formula": "MgIn6Ga2", "space_group": "Immm", "property": "plasma frequency and Fermi velocity", "method": {"name": "r²SCAN", "program": "The DFT code and BoltzTraP2 26.3.1", "known_error": "In our tests on 28 metals, its plasma frequencies missed the measured ones by 13% in the median and were mostly too high, most of all in the magnets Fe and FeSn, at 1.7 and 2.6 times the measured."}, "notes": ["BoltzTraP2 interpolated the bands from 9900 irreducible k-points. The sums over the Fermi surface are at 300 K, without spin–orbit coupling. The plasma frequency is Drude's, unscreened. All electrons are taken to have one mean free path λ, which isn't calculated. Correlations that make electrons heavier are left out."], "caution": "The crystal's structure or ground state is in some doubt; see the notes after the results.", "structure": {"cell": {"a": 3.105, "b": 10.904, "c": 12.912}, "sites": [["Mg", "2a", 0, 0, 0], ["In", "4h", 0, 0.1626, 0.5], ["In", "8l", 0, 0.3488, 0.3232], ["Ga", "4j", 0.5, 0, 0.3605]], "relaxed_in": "r²SCAN", "starting_structure": "a calculated one from the Alexandria database"}, "values": {"plasma_frequency_eV": 7.27, "rms_fermi_velocity_1e5_m_per_s": 11.1, "resistivity_times_mean_free_path_1e-16_ohm_m2": 11.1, "lowest_plasma_frequency_eV": 6.54, "highest_plasma_frequency_eV": 8.01, "resistivity_times_mean_free_path_along_best_axis_1e-16_ohm_m2": 9.68, "resistivity_times_mean_free_path_along_worst_axis_1e-16_ohm_m2": 13.5}, "ground_state": {"method": "r²SCAN", "program": "dft", "energy_above_hull_meV_per_atom": 85, "magnetic_order": "none"}, "notes_on_the_results": {"notes": ["The plasma frequency is 8.01 eV along b, 7.20 along a and 6.54 along c, with a root mean square of 7.27. On their own k-mesh, these sums have 0.40 states per eV and atom at the Fermi level.", "The resistivity times λ is 9.68 × 10⁻¹⁶ Ω m² along b, 10.7 along a and 13.5 along c, with a harmonic mean of 11.1.", "The remaining notes are on the crystal's structure and ground state.", "The crystal's relaxation moved far from the starting structure."]}, "run_times": {"this_property": ["r²SCAN single point with band energies (9 atoms, 216 k-points, bands at 72 k-points): 19 s on 4 vCPUs (AMD EPYC).", "r²SCAN single point with band energies, 15 runs (9 atoms, 216 k-points): from 14 s (bands at 320 k-points) to 73 s (bands at 1,980 k-points) on 16 vCPUs, summing to 7.7 min.", "BoltzTraP2, band interpolation and Boltzmann transport, 4 runs (9 atoms): from 14 s (8 bands, 176 irreducible k-points) to 19 s (8 bands, 1,219 irreducible k-points) on 4 vCPUs (Intel Xeon), summing to 69 s.", "BoltzTraP2, band interpolation and Boltzmann transport, 2 runs (9 atoms, 8 bands): 45 s (3,376 irreducible k-points) and 7.9 min (9,900 irreducible k-points) on 32 vCPUs (AMD EPYC).", "Together these used 6.8 vCPU-hours."]}}